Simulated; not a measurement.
{"what": "the Al 2p and O 1s XPS lines at a defect", "defect": "a vacancy of O", "place": "5.1 Å into the amorphous Al₂O₃ from interface 1, amorphous InGaZnO₄ under amorphous Al₂O₃", "stack": "amorphous Al₂O₃ on amorphous InGaZnO₄", "series": ["XPS lines: the O vacancy in a stack of amorphous Al₂O₃ on amorphous InGaZnO₄, by its depth at interface 1, amorphous InGaZnO₄ under amorphous Al₂O₃"], "model": "The clean cell has 270 atoms and is 11.0 × 11.0 Å in the plane. It repeats 14 Å of amorphous InGaZnO₄ and 11 Å of amorphous Al₂O₃, with no vacuum. The periodic stack has 14 Å of amorphous InGaZnO₄ and 11 Å of amorphous Al₂O₃, with two abrupt interfaces and no hydrogen. Both glasses were melted and quenched together, with walls to keep their cations from mixing, on the learned potential NEP89, and then annealed on the learned potential PET-MAD, while a restraint kept the layers from polarising along the normal. This one was chosen from 8 that r²SCAN relaxed, by their energies, gaps, built-in fields and odd coordinations. r²SCAN aged it by keeping whichever of 630 local disturbances lowered it, and relaxed its atoms and its period at a fixed area. The disorder of so small a cell leaves a built-in field of about 0.4 V/nm in the amorphous InGaZnO₄, in r²SCAN. It is one model of many possible local structures.", "method": "XPS binding energies by ΔSCF in VASP 6.6.1, with plane waves to 420 eV and PAW potentials, in the screened hybrid HSE06, the meta-GGA r²SCAN and the GGA PBEsol, each self-consistent. A binding energy is the total energy with one core electron taken from one atom, less the ground state's, with the atoms held. The valence electrons relax about the hole. The hole is spherical and has no spin, and the other core electrons are frozen, so there are no multiplets, spin–orbit splittings, satellites or widths. The structures were relaxed beforehand in our DFT code's HSE06. The runs have the one k-point (¼, ¼, ¼). The electron leaves the cell, and the hole's periodic images are removed by this study's own solution of Komsa and Pasquarello's model, with the layers' calculated optical permittivities. That leaves a lone hole at its nearest interface, with the thick layer on each side going on for ever, and with any layer of under 8.5 Å between them as it is. No layer has free carriers. The defect has the lowest form that a search found near its site, from starts that were built by rule or proposed by learned potentials. It's named as it was built, and its bonds show what it became. Only a few of the added and near atoms have a hole. Most near ones were picked for a bond to an added atom or for the largest change of their potential in our DFT code, so they aren't typical. Each charge has the spin that a search for lower electronic states found in our DFT code, and keeps it with the hole. Of the charges that stayed at the defect, those given are up to three that HSE06 has lowest as the Fermi level crosses the upper half of the gap of amorphous InGaZnO₄, with the one at its top, and the neutral one of a bare O vacancy. None under −4 was tried, and those over +4 only for some impurities and added protons. The defect's own images are removed by that model too, with static permittivities, and its cell is lined up with the clean stack at the far atoms. The PAW files are Al_GW, Ga_d, In_d, O and Zn. VASP's warning from BRMIX comes once, as a charged cell's run starts from neutral atoms' densities, and is harmless there. Where mixing didn't settle, a run went on by direct minimisation, and any error from FEXCP is that first try's.", "known_errors": "Against measurements, this study's HSE06 values (r²SCAN's at metals) were off on average by 0.32 eV (28.4%) in 55 shifts of atoms at interfaces or defects (with the right sign in 50 of the 51 of 0.3 eV or more), 0.33 eV (12.1%) in 16 shifts between layers (with the right sign in 16 of the 16 of 0.3 eV or more) and 0.42 eV (42% of a typical shift of 1 eV) in 38 lines counted from another element's or from a metal's Fermi level. Our marks are 25% with nine right signs in ten for each of the first two groups, and 0.5 eV for the third. By those, the first misses. Without GeO₂'s values, whose miss led us to change Ge's PAW file, the first group was 0.29 eV (26.6%) off, and the first misses. 49 more measured values have no calculated one. A measured peak's assignment to a bonding is itself often inferred, and some were measured on another shell, as Ga's and Ge's 3d. Of the shifts in the first two groups, O's 12 were 0.50 eV (32.1%) off. As a test of the frozen core, HSE06's shifts between gas molecules were set against all-electron ΔSCF in PySCF: Al 2p was, on average over 2 shifts, 0.15 eV (12%) off; O 1s was, on average over 15 shifts, 0.02 eV (1%) off. In r²SCAN, a cell of twice the area moved six shifts in three clean stacks by up to 0.04 eV (4% of a shift of 1 eV), and a 4 × 4 mesh of k-points by up to 0.01. A shift between two layers includes this model's interface dipole. Its error can only be judged from the band offsets, which have the functional's own error too. In our DFT code's HSE06 its barrier for holes from amorphous InGaZnO₄ into amorphous Al₂O₃, as a mean over its interfaces, is 1.21 eV (127%) under one laboratory's measurement, and has the opposite sign, so which side's band edge is the higher is probably wrong here. Over this study's defects the size checks average 0.02, 0.03 and 0.07 eV at charges 0, ±1 and ±2 (about 9, 3 and 6% of the initial-state changes), though far-reaching forms have none. At ±3 and ±4, where few have one, the correction for the defect's images averages 0.4 eV (25%). No higher charge has one, so those are the least sure. ", "notes": ["With the defect in charge +2, 4 bonds beyond the defect's own atoms have formed or broken, so the changes include a rearrangement of the stack."], "conventions": "A shift is positive where the binding energy is higher, and counts from a layer's mean line in the clean stack: Al 2p and O 1s from that of the amorphous Al₂O₃ and O 1s from that of the amorphous InGaZnO₄. A mean line is that of the layer's regular inner atoms, with their mean initial state and the mean screening of up to three of them. A shift's initial-state part is that of the core's Kohn–Sham level in the ground state, and its final-state part is the rest, which comes from how the hole is screened. Where both layers have an element, each atom's shift counts from the layer in which it lies. No shift between the two layers is given, since this model's interface dipole is probably far from a real stack's. Each binding energy is calculated as a difference from the same line in a gas, and put on an absolute scale by the measured Al 2p at 79.33 eV in Al(C₅H₇O₂)₃ (as given in Schaaf, Lawrence Berkeley Laboratory preprint LBL-4176, 1975, on an old scale that is probably about 0.2 eV low) and O 1s at 539.9 eV in H₂O (as given in Huang, J. Chem. Theory Comput., 20, 7990, 2024). A shift uses no measured value. The valence edge of amorphous InGaZnO₄ is its bulk's, at the layer's middle in the clean stack, in each functional's own bands, and a crystal's includes spin–orbit coupling. Its distance from this cell's last filled level is our DFT code's, with r²SCAN's for PBEsol. A measurement from the Fermi level is higher by that level's height over the edge. An IAO charge is an atom's charge in our DFT code's intrinsic atomic orbitals, in HSE06, without the hole. Atoms keep their numbers in the clean stack. A depth counts from the plane that divides two layers, which an interface's own atoms can lie on either side of. Interface 1 is amorphous InGaZnO₄ under amorphous Al₂O₃. Interface 2 is amorphous InGaZnO₄ over amorphous Al₂O₃. Added atoms follow the last. A change is an atom's binding energy with the defect, less its own in the clean stack. Places in Å count from the defect's centre, with z across the layers. In the model of the images the defect is three Gaussian charges of either sign, at that centre and 4 Å above and below it, which add up to its own and are fitted to the far atoms' levels. A size check is what a cell of twice the area, relaxed again, would add to a line's initial-state part, going by the potential at that atom in our DFT code's HSE06. The values don't include it.", "mean_lines_of_the_clean_stack": [{"line": "O 1s", "layer": "amorphous InGaZnO₄", "inner_atoms": 45, "of_which_a_hole_counts_in_the_mean": 3, "shift_eV": "the zero", "O 1s binding energy from the valence edge of amorphous InGaZnO₄, eV": {"HSE06": 527.74, "r²SCAN": 528.57, "PBEsol": 528.93}, "standard_deviation_of_their_initial_state_shifts_in_PBEsol_eV": 0.34, "slope_of_the_layer's_initial_state_shifts_along_z_in_PBEsol_eV_per_nm": -0.08, "part of the line that is screening by the other layers, in the continuum model, eV": 0.02}, {"line": "Al 2p", "layer": "amorphous Al₂O₃", "inner_atoms": 25, "of_which_a_hole_counts_in_the_mean": 3, "shift_eV": "the zero", "Al 2p binding energy on a scale that puts the mean O 1s line of the amorphous Al₂O₃ at 531 eV, eV": {"HSE06": 74.56, "r²SCAN": 74.51, "PBEsol": 74.42}, "standard_deviation_of_their_initial_state_shifts_in_PBEsol_eV": 0.38, "slope_of_the_layer's_initial_state_shifts_along_z_in_PBEsol_eV_per_nm": 0.22, "part of the line that is screening by the other layers, in the continuum model, eV": -0.04}, {"line": "O 1s", "layer": "amorphous Al₂O₃", "inner_atoms": 40, "of_which_a_hole_counts_in_the_mean": 3, "shift_eV": "the zero", "standard_deviation_of_their_initial_state_shifts_in_PBEsol_eV": 0.42, "slope_of_the_layer's_initial_state_shifts_along_z_in_PBEsol_eV_per_nm": 0.22, "part of the line that is screening by the other layers, in the continuum model, eV": -0.05}], "the_same_atoms_in_the_clean_stack": [{"atom": "Al154", "place": "3.4 Å into the amorphous Al₂O₃ from interface 1", "bonds_angstrom": {"O205": 1.748, "O215": 1.765, "O79": 1.769, "O210": 1.885, "O98": 2.178}, "iao_charge": 1.32, "Al 2p shift, eV": {"HSE06": 0.14, "r²SCAN": 0.13, "PBEsol": 0.12}, "parts_of_PBEsol's_shift_eV": {"initial_state": 0.12, "final_state": 0.0}}, {"atom": "O62", "place": "0.8 Å into the amorphous Al₂O₃ from interface 1", "bonds_angstrom": {"Al182": 1.798, "Al192": 1.819, "Al179": 1.83}, "bond_angles_degrees": [108, 115, 129], "iao_charge": -0.89, "O 1s shift, eV": {"HSE06": 0.25, "r²SCAN": 0.23, "PBEsol": 0.2}, "parts_of_PBEsol's_shift_eV": {"initial_state": 0.3, "final_state": -0.1}}, {"atom": "O196", "place": "5.1 Å into the amorphous Al₂O₃ from interface 1", "bonds_angstrom": {"Al174": 1.747, "Al189": 1.855, "Al156": 1.861}, "bond_angles_degrees": [93, 104, 161], "iao_charge": -0.91, "O 1s shift, eV": {"HSE06": -0.65, "r²SCAN": -0.63, "PBEsol": -0.62}, "parts_of_PBEsol's_shift_eV": {"initial_state": -0.67, "final_state": 0.05}}, {"atom": "O217", "place": "5.3 Å into the amorphous Al₂O₃ from interface 2", "bonds_angstrom": {"Al174": 1.782, "Al151": 1.807, "Al161": 1.828}, "bond_angles_degrees": [107, 114, 139], "iao_charge": -0.89, "O 1s shift, eV": {"HSE06": 0.07, "r²SCAN": 0.06, "PBEsol": 0.06}, "parts_of_PBEsol's_shift_eV": {"initial_state": -0.02, "final_state": 0.08}}], "with_the_defect": [{"charge": "+2", "net_spin_moment_mu_B": 0, "Fermi levels at which our DFT code's HSE06 has it lowest of the charges that stayed at the defect, in eV over the valence edge of amorphous InGaZnO₄ where that layer comes nearest, in a gap of 2.62 eV": [0.0, 2.62], "place": "5.1 Å into the amorphous Al₂O₃ from interface 1", "new_bonds_angstrom": {"O62–Al154": 1.98, "O82–Al176": 2.2, "Al192–O216": 1.88}, "broken_bonds_angstrom": {"O82–Al149": 2.59, "O98–Al192": 2.67}, "atoms_with_a_hole": [{"atom": "Al154", "which": "2.2 Å from the defect's centre", "place": "2.9 Å into the amorphous Al₂O₃ from interface 1", "bonds_angstrom": {"O205": 1.741, "O215": 1.756, "O210": 1.889, "O98": 1.889, "O62": 1.98}, "iao_charge": 1.31, "Al 2p shift, eV": {"HSE06": 1.26, "r²SCAN": 1.21, "PBEsol": 1.13}, "parts_of_PBEsol's_shift_eV": {"initial_state": 1.16, "final_state": -0.03}, "change_eV": {"HSE06": 1.12, "r²SCAN": 1.08, "PBEsol": 1.01}, "parts_of_PBEsol's_change_eV": {"initial_state": 1.04, "final_state": -0.03}, "size_check_eV": -0.13}, {"atom": "O62", "which": "4.0 Å from the defect's centre", "place": "1.1 Å into the amorphous Al₂O₃ from interface 1", "bonds_angstrom": {"Al179": 1.848, "Al192": 1.851, "Al182": 1.867, "Al154": 1.98}, "iao_charge": -0.86, "O 1s shift, eV": {"HSE06": 1.93, "r²SCAN": 1.88, "PBEsol": 1.78}, "parts_of_PBEsol's_shift_eV": {"initial_state": 1.82, "final_state": -0.04}, "change_eV": {"HSE06": 1.68, "r²SCAN": 1.64, "PBEsol": 1.59}, "parts_of_PBEsol's_change_eV": {"initial_state": 1.52, "final_state": 0.07}, "size_check_eV": 0.04}, {"atom": "O196", "which": "2.5 Å from the defect's centre", "place": "5.1 Å into the amorphous Al₂O₃ from interface 1", "bonds_angstrom": {"Al174": 1.726, "Al156": 1.842, "Al189": 1.944}, "bond_angles_degrees": [88, 121, 149], "iao_charge": -0.89, "O 1s shift, eV": {"HSE06": 0.48, "r²SCAN": 0.48, "PBEsol": 0.44}, "parts_of_PBEsol's_shift_eV": {"initial_state": 0.51, "final_state": -0.07}, "change_eV": {"HSE06": 1.13, "r²SCAN": 1.11, "PBEsol": 1.06}, "parts_of_PBEsol's_change_eV": {"initial_state": 1.18, "final_state": -0.12}, "size_check_eV": -0.02}, {"atom": "O217", "which": "2.2 Å from the defect's centre", "place": "5.4 Å into the amorphous Al₂O₃ from interface 2", "bonds_angstrom": {"Al174": 1.775, "Al161": 1.797, "Al151": 2.001}, "bond_angles_degrees": [103, 121, 136], "iao_charge": -0.87, "O 1s shift, eV": {"HSE06": 1.25, "r²SCAN": 1.23, "PBEsol": 1.15}, "parts_of_PBEsol's_shift_eV": {"initial_state": 1.25, "final_state": -0.1}, "change_eV": {"HSE06": 1.19, "r²SCAN": 1.17, "PBEsol": 1.08}, "parts_of_PBEsol's_change_eV": {"initial_state": 1.27, "final_state": -0.19}, "size_check_eV": 0.0}], "near_atoms_angstrom": {"O217": [-1.35, 1.44, 0.95], "Al174": [-0.17, 2.2, -0.13], "Al154": [-0.12, -0.26, -2.22], "Al156": [2.27, 0.28, -0.18], "Al161": [-1.52, -0.16, 1.76], "O98": [-0.53, 1.53, -1.79], "O196": [1.54, 1.96, 0.01], "O71": [-1.4, -1.85, 1.11], "O210": [1.65, 0.38, -2.03], "O212": [2.22, -0.07, 1.56], "O205": [0.6, -1.83, -2.0], "O244": [-0.3, 0.08, 3.06], "O215": [-1.78, -0.63, -2.66], "O228": [2.95, -1.28, -0.79], "Al165": [1.4, -0.55, 3.07], "Al182": [1.22, 1.79, -3.08], "Al171": [2.53, -1.16, -2.64], "O62": [0.11, 0.59, -3.99]}, "PBEsol's initial-state changes of the near atoms' lines, with no hole, eV": {"O217 1s": 1.27, "Al174 2p": 0.64, "Al154 2p": 1.04, "Al156 2p": 0.65, "Al161 2p": 0.64, "O98 1s": 0.58, "O196 1s": 1.18, "O71 1s": 0.98, "O210 1s": 0.86, "O212 1s": 0.83, "O205 1s": 0.85, "O244 1s": 0.65, "O215 1s": 0.55, "O228 1s": 0.55, "Al165 2p": 0.59, "Al182 2p": 0.86, "Al171 2p": 0.57}}, {"charge": "0", "net_spin_moment_mu_B": 0, "Fermi levels at which our DFT code's HSE06 has it lowest of the charges that stayed at the defect, in eV over the valence edge of amorphous InGaZnO₄ where that layer comes nearest, in a gap of 2.62 eV": "none", "place": "5.1 Å into the amorphous Al₂O₃ from interface 1", "atoms_with_a_hole": [{"atom": "Al154", "which": "1.6 Å from the defect's centre", "place": "3.7 Å into the amorphous Al₂O₃ from interface 1", "bonds_angstrom": {"O205": 1.774, "O215": 1.803, "O210": 2.008}, "bond_angles_degrees": [82, 97, 122], "iao_charge": 0.84, "Al 2p shift, eV": {"HSE06": -0.84, "r²SCAN": -0.89, "PBEsol": -0.72}, "parts_of_PBEsol's_shift_eV": {"initial_state": 0.03, "final_state": -0.75}, "change_eV": {"HSE06": -0.98, "r²SCAN": -1.02, "PBEsol": -0.84}, "parts_of_PBEsol's_change_eV": {"initial_state": -0.09, "final_state": -0.75}, "size_check_eV": 0.0}, {"atom": "O62", "which": "4.4 Å from the defect's centre", "place": "0.8 Å into the amorphous Al₂O₃ from interface 1", "bonds_angstrom": {"Al182": 1.794, "Al192": 1.813, "Al179": 1.825}, "bond_angles_degrees": [106, 113, 130], "iao_charge": -0.9, "O 1s shift, eV": {"HSE06": 0.09, "r²SCAN": 0.08, "PBEsol": 0.06}, "parts_of_PBEsol's_shift_eV": {"initial_state": 0.17, "final_state": -0.11}, "change_eV": {"HSE06": -0.16, "r²SCAN": -0.15, "PBEsol": -0.14}, "parts_of_PBEsol's_change_eV": {"initial_state": -0.13, "final_state": -0.01}, "size_check_eV": 0.0}, {"atom": "O196", "which": "2.5 Å from the defect's centre", "place": "5.1 Å into the amorphous Al₂O₃ from interface 1", "bonds_angstrom": {"Al174": 1.742, "Al156": 1.851, "Al189": 1.896}, "bond_angles_degrees": [91, 110, 157], "iao_charge": -0.9, "O 1s shift, eV": {"HSE06": -0.6, "r²SCAN": -0.59, "PBEsol": -0.57}, "parts_of_PBEsol's_shift_eV": {"initial_state": -0.32, "final_state": -0.25}, "change_eV": {"HSE06": 0.05, "r²SCAN": 0.04, "PBEsol": 0.04}, "parts_of_PBEsol's_change_eV": {"initial_state": 0.35, "final_state": -0.31}, "size_check_eV": 0.02}, {"atom": "O217", "which": "2.4 Å from the defect's centre", "place": "5.3 Å into the amorphous Al₂O₃ from interface 2", "bonds_angstrom": {"Al174": 1.777, "Al161": 1.823, "Al151": 1.841}, "bond_angles_degrees": [112, 114, 134], "iao_charge": -0.88, "O 1s shift, eV": {"HSE06": 0.05, "r²SCAN": 0.04, "PBEsol": 0.04}, "parts_of_PBEsol's_shift_eV": {"initial_state": 0.33, "final_state": -0.29}, "change_eV": {"HSE06": -0.02, "r²SCAN": -0.02, "PBEsol": -0.03}, "parts_of_PBEsol's_change_eV": {"initial_state": 0.36, "final_state": -0.39}, "size_check_eV": -0.03}], "near_atoms_angstrom": {"Al154": [-0.22, -0.5, -1.45], "Al161": [-1.39, -0.13, 1.46], "Al156": [2.05, 0.31, -0.18], "Al174": [-0.27, 2.11, -0.23], "O217": [-1.47, 1.63, 0.98], "O196": [1.46, 2.05, -0.02], "O210": [1.46, 0.38, -2.09], "O71": [-1.48, -1.95, 1.13], "O98": [-0.79, 1.71, -1.99], "O212": [2.27, -0.04, 1.57], "O205": [0.62, -1.95, -2.04], "O244": [-0.31, 0.1, 2.95], "O215": [-1.68, -0.65, -2.51], "O228": [2.89, -1.23, -0.84], "Al165": [1.38, -0.55, 3.03], "Al171": [2.33, -1.18, -2.65], "Al182": [1.15, 1.75, -3.21], "O62": [0.03, 0.86, -4.29]}, "PBEsol's initial-state changes of the near atoms' lines, with no hole, eV": {"Al154 2p": -0.09, "Al161 2p": 0.18, "Al156 2p": 0.03, "Al174 2p": 0.13, "O217 1s": 0.36, "O196 1s": 0.35, "O210 1s": 0.01, "O71 1s": 0.19, "O98 1s": 0.03, "O212 1s": 0.17, "O205 1s": 0.02, "O244 1s": 0.09, "O215 1s": -0.03, "O228 1s": 0.08, "Al165 2p": 0.11, "Al171 2p": 0.02, "Al182 2p": -0.02}}], "agreement_of_the_functionals_on_the_changes": {"margin": 0.1, "all methods": {"on_each_atom's_sign": {"agree": 6, "disagree": 0, "too_close_to_tell": 2}, "on_each_pair's_order": {"agree": 24, "disagree": 0, "too_close_to_tell": 4}}, "r²SCAN against HSE06": {"on_each_atom's_sign": {"agree": 6, "disagree": 0, "too_close_to_tell": 2}, "on_each_pair's_order": {"agree": 24, "disagree": 0, "too_close_to_tell": 4}, "mean_difference": -0.02, "mean_absolute_difference_as_percent_of_the_mean_size": 2.8, "mean_absolute_difference_in_changes_between_atoms_as_percent_of_their_mean_size": 2.1}, "PBEsol against HSE06": {"on_each_atom's_sign": {"agree": 6, "disagree": 0, "too_close_to_tell": 2}, "on_each_pair's_order": {"agree": 24, "disagree": 0, "too_close_to_tell": 4}, "mean_difference": -0.03, "mean_absolute_difference_as_percent_of_the_mean_size": 8.8, "mean_absolute_difference_in_changes_between_atoms_as_percent_of_their_mean_size": 9.0}}, "median minutes for one hole on 32 CPUs, with each functional starting from the last one's orbitals": {"PBEsol": 7.3, "r²SCAN": 5.7, "HSE06": 60.0}, "run_times": ["single points of the ground state in VASP, in PBEsol, then r²SCAN, then HSE06, 3 runs (269 to 270 atoms): 4,000 to 6,063 s each on 32 vCPUs (AMD EPYC).", "single points with a core hole in VASP, in PBEsol, then r²SCAN, then HSE06, 20 runs (269 to 270 atoms): 3,153 to 8,145 s each on 32 vCPUs (AMD EPYC, Intel Xeon)."]}